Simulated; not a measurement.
{"title": "B(C₂H₅)₃(g) + H* → B(C₂H₅)₂* + C₂H₆(g), at a surface Ga atom on H-covered GaN(0001)", "sort": "exchange with a surface group", "process": "epitaxy on GaN from the vapour, or its doping, pretreatment or contamination", "equation": "B(C₂H₅)₃(g) + H* → B(C₂H₅)₂* + C₂H₆(g)", "surface": "H-covered GaN(0001): the face that ends in Ga. Three top atoms in four bear H. The site is a surface Ga atom. In the equation, * marks a group on the surface.", "molecules": ["triethylborane"], "series": [{"series": "exchange with a surface group, as the reaction changes (crystal: GaN; face: (0001); cover of the other sites: H; at a surface Ga atom, with one top atom in four uncovered)", "what_changes": "the reaction", "here": "B(C₂H₅)₃(g) + H* → B(C₂H₅)₂* + C₂H₆(g)"}, {"series": "exchange with a surface group, as the crystal changes (reaction: B(C₂H₅)₃(g) + H* → B(C₂H₅)₂* + C₂H₆(g); face: (0001); cover of the other sites: H)", "what_changes": "the crystal", "here": "GaN, at a surface Ga atom, with one top atom in four uncovered"}, {"series": "exchange with a surface group, as the face changes (reaction: B(C₂H₅)₃(g) + H* → B(C₂H₅)₂* + C₂H₆(g); crystal: GaN; cover of the other sites: H)", "what_changes": "the face", "here": "(0001), at a surface Ga atom, with one top atom in four uncovered"}], "method": {"slab": "The slab has 8 atomic layers, and was built at the bulk's r²SCAN+rVV10 lattice constants. Its lowest two layers are held, as is the underside's ending of H on three dangling bonds in four and BF₃ on the fourth. The top's reconstruction and cover were chosen, and weren't tested against others. For this record DFT relaxed all but the 45 held atoms of the slab's 126 (Ga₄₈B₃N₄₈H₁₈F₉), in a periodic cell of 11.01 by 11.01 Å at 120° (1.05 nm²) that is 30 Å high.", "dft": "Plane-wave PAW DFT in our DFT code, with a cutoff of 570 eV (around which the plane waves fade out), a 2×2 mesh of k-points shifted from Γ by 0.5 and 0.5 of a step, Gaussian smearing of 0.02 eV and a dipole correction. Each gas is one molecule in a box, at the same cutoff. Structures were converged on r²SCAN+rVV10's own forces, to 0.03 eV/Å unless a doubt says otherwise, by our optimiser, in which a learned potential only chooses the next point. Each energy is then a single point with a search for lower electronic states, magnetic ones included. The values in HSE06-D3(BJ), rev-vdW-DF2, RPBE and ωB97M-V are such single points on r²SCAN+rVV10's structures, and not those methods' own minima or saddles. RPBE has no dispersion term, so can put a state that dispersion binds, as it does a large adsorbed molecule, far too high.", "search": "Paths were searched with the potential PET-MAD (PET-MAD-S 1.6, learned from r²SCAN without spin), with D3(BJ) added. From 1 choice of reacting atoms it relaxed 112 poses with the bonds half made, tried to climb from 16 of them to saddles, and drove the bonds from 10 other starts, and found 26 paths, repeats included. 6 of the lowest paths were then tried in DFT. The record gives one that runs downhill from the gas if there is one, and otherwise the lowest, preferring those without side reactions. Each saddle has a negative curvature in DFT, and was followed down on both sides. A lower path, or another reaction altogether, may exist. Any barrier between the gas and the path's start wasn't searched for in DFT.", "zero_point_terms": "They are harmonic, from the vibrations of 19 atoms at and around the reacting bonds, with all the others held. Each is for r²SCAN+rVV10's own states, and needn't suit a method whose value is between others. None is given for a value whose free molecule isn't wholly among those atoms.", "warnings": "The optimiser's points go through the program's interface for dynamics, which can warn of a trajectory's energy whenever the search jumps to an unrelated structure. A real change of electronic state at a given structure shows against its single point, and is then listed as a doubt."}, "known_errors": ["This sort of step hasn't been checked against measurements. Where 17 of our saddles' energies from the gas were set against experiments, mostly for small molecules on silicon and metals, r²SCAN+rVV10 was off by 0.38 eV on average (70% of their mean size), and too low in 16. On the same structures the error was 0.30 eV (55%) in rev-vdW-DF2, 0.28 eV (51%) in RPBE.", "In 94 random steps of this kind, a second search with two to four times the tries found a path more than 0.1 eV lower, or one with no barrier, in 6, where barriers averaged 1.0 eV. Six slower ones hadn't ended, and neither search can find a mechanism that wasn't among its routes.", "On our structures, mostly of non-metals, VASP's single points repeated 133 of r²SCAN+rVV10's barriers to 0.008 eV on average (1% of their mean size), and 159 reaction energies to 0.012 eV (1%). A finer k-mesh moved such values by under 0.01 eV on average (under 1%), and by 0.17 eV at most.", "Energies are electronic ones, extrapolated to no smearing, with no zero-point, thermal or entropy terms and no spin–orbit coupling. They hold for this slab and coverage, and the slab's size wasn't varied for this case."], "doubts": ["Some of these results are doubtful; see the notes after them."], "reacting_bonds": {"site_and_mechanism": "the molecule's C atom bonds to the surface group's H atom, and the rest of the molecule stays on the surface", "bonds_to_form": ["C128–H125"], "bonds_to_break": ["B127–C128", "Ga6–H125"], "pairs_that_the_search_drew_together": ["B127–Ga6"]}, "outcome": "One saddle was found on the path.", "values": [{"quantity": "barrier", "definition": "The energy of the saddle less that of the path's start.", "eV": null}, {"quantity": "saddle's energy from the gas", "definition": "The energy of the saddle less that of the reactants apart. It's negative where the saddle lies below the gas's level.", "eV": null}, {"quantity": "reverse barrier", "definition": "The energy of the saddle less that of the path's end.", "eV": null}, {"quantity": "largest rise", "definition": "Each method's own largest rise from one state to a later one, between the reactants and the products, among the states that it calculated. In r²SCAN+rVV10 it's from the path's start to the saddle.", "eV": null}, {"quantity": "adsorption energy", "definition": "The energy of the path's start less that of the reactants apart. It's negative where the gas binds, before it reacts. Only places near the reacting sites were searched.", "eV": {"r²SCAN+rVV10": -0.68, "HSE06-D3(BJ)": -0.8, "rev-vdW-DF2": -0.57, "RPBE": 0.46, "ωB97M-V": -0.79}, "agreement": "The slab's 4 methods with dispersion agree on the sign, and span 0.23 eV, or 34% of r²SCAN+rVV10's value. RPBE, without dispersion, has the opposite sign to r²SCAN+rVV10."}, {"quantity": "reaction energy", "definition": "The energy of the products apart less that of the reactants apart. It's negative where the step releases energy. The surface after was relaxed from this path's end, and may not be in its lowest form.", "eV": {"r²SCAN+rVV10": 0.3, "HSE06-D3(BJ)": 0.16, "rev-vdW-DF2": 0.29, "RPBE": 0.69, "ωB97M-V": 0.27}, "agreement": "The slab's 4 methods with dispersion agree on the sign, and span 0.14 eV, or 47% of r²SCAN+rVV10's value. RPBE, without dispersion, has the same sign as r²SCAN+rVV10."}, {"quantity": "reaction energy to the lowest product found", "definition": "The same equation's energy, to the lowest product of a separate search over sites and conformers, which a learned potential proposed and DFT relaxed. No path to that product was calculated. This case's series take this value. In it Ga6 is bonded to N17, N16, N20 and B127; B127 is bonded to C135, C142 and Ga6.", "eV": {"r²SCAN+rVV10": -0.69, "HSE06-D3(BJ)": -0.8, "rev-vdW-DF2": -0.52, "RPBE": 0.38, "ωB97M-V": -0.77}, "agreement": "The slab's 4 methods with dispersion agree on the sign, and span 0.28 eV, or 41% of r²SCAN+rVV10's value. RPBE, without dispersion, has the opposite sign to r²SCAN+rVV10."}, {"quantity": "reaction energy before anything leaves", "definition": "The energy of the path's end less that of the reactants apart.", "eV": {"r²SCAN+rVV10": -0.23, "HSE06-D3(BJ)": -0.39, "rev-vdW-DF2": -0.13, "RPBE": 1.03, "ωB97M-V": -0.33}, "agreement": "The slab's 4 methods with dispersion agree on the sign, and span 0.26 eV, or 113% of r²SCAN+rVV10's value. RPBE, without dispersion, has the opposite sign to r²SCAN+rVV10."}, {"quantity": "desorption energy of what leaves", "definition": "The energy of the products apart less that of the path's end. It includes the surface's relaxation afterwards, and no barrier to it was searched for.", "eV": {"r²SCAN+rVV10": 0.53, "HSE06-D3(BJ)": 0.55, "rev-vdW-DF2": 0.42, "RPBE": -0.34, "ωB97M-V": 0.6}, "agreement": "The slab's 4 methods with dispersion agree on the sign, and span 0.18 eV, or 34% of r²SCAN+rVV10's value. RPBE, without dispersion, has the opposite sign to r²SCAN+rVV10.", "zero_point_term_to_add_eV": {"r²SCAN+rVV10": -0.03}}], "notes": ["No rate is given, since the barrier or the vibrations that were calculated don't support one."], "states": {"about": "All of these are r²SCAN+rVV10's, unless a key names another method. An atom's number is its place in the cell, and a bonded neighbour is any atom within about 1.3 times the sum of the covalent radii, which at a saddle can be a mere contact. Energies count from the surface before the step, with any arriving gas far away. An imaginary wavenumber is from DFT's curvature along a direction that the optimiser's model gave, so its size is a lower limit. Stiff vibrations are the harmonic ones above 1300 cm⁻¹, of the atoms around the reacting bonds alone. A slab's gap and edges are those of the whole thin slab at its k-points, surface states and underside included, so they aren't the material's own. Those points omit Γ, so they can overstate even the slab's gap, and serve only to compare states. Where a molecule has no bound empty level, its LUMO is a state of its box. The dipole is the whole cell's, and is positive where its positive end is on top.", "in_order": [{"state": "the surface before the step", "is": "a minimum", "lengths_Å": {"Ga6–H125": 1.55}, "stiff_vibrations_per_cm": [1992], "bonded_neighbours_Å": {"Ga6": "H125 1.55, N17 1.96, N16 1.98, N20 1.99", "H125": "Ga6 1.55"}, "bader_charges_e": {"Ga6": 1.49, "H125": -0.37}, "gap_eV": {"r²SCAN+rVV10": 3.24, "HSE06-D3(BJ)": 4.14}, "band_edges_from_the_vacuum_eV": {"r²SCAN+rVV10": {"highest_filled": -7.14, "lowest_empty": -3.9}, "HSE06-D3(BJ)": {"highest_filled": -7.67, "lowest_empty": -3.53}}, "dipole_e_Å": 0.63}, {"state": "the arriving gas", "is": "a molecule of BC₆H₁₅", "lengths_Å": {"B127–C128": 1.57}, "bonded_neighbours_Å": {"B127": "C142 1.57, C135 1.57, C128 1.57", "C128": "H133 1.09, H134 1.10, C129 1.54, B127 1.57"}, "bader_charges_e": {"B127": 2.05, "C128": -0.62}, "homo_lumo_gap_eV": {"r²SCAN+rVV10": 5.88, "HSE06-D3(BJ)": 6.75}}, {"state": "the path's start", "is": "a minimum", "energy_eV": -0.68, "lengths_Å": {"C128–H125": 2.98, "B127–C128": 1.6, "Ga6–H125": 1.56, "B127–Ga6": 3.77}, "bonded_neighbours_Å": {"Ga6": "H125 1.56, N17 1.96, N20 1.98, N16 1.98", "H125": "Ga6 1.56", "B127": "C135 1.57, C142 1.57, C128 1.60", "C128": "H133 1.10, H134 1.11, C129 1.54, B127 1.60"}, "bader_charges_e": {"Ga6": 1.5, "H125": -0.38, "B127": 2.04, "C128": -0.63, "sum over the atoms from the gas": 0.0}, "gap_eV": {"r²SCAN+rVV10": 3.26, "HSE06-D3(BJ)": 4.16}, "dipole_e_Å": 0.91}, {"state": "the saddle", "is": "a saddle", "energy_eV": 0.99, "lengths_Å": {"C128–H125": 1.44, "B127–C128": 1.91, "Ga6–H125": 1.93, "B127–Ga6": 2.41}, "angles_deg": {"B127–C128–H125": 42, "Ga6–H125–C128": 171}, "imaginary_wavenumber_per_cm": 879, "bonded_neighbours_Å": {"Ga6": "H125 1.93, N17 1.99, N16 2.01, N20 2.04, B127 2.41", "H125": "B127 1.28, Ga6 1.93", "B127": "H125 1.28, C135 1.60, C142 1.60, C128 1.91, Ga6 2.41", "C128": "H134 1.09, H133 1.11, C129 1.52, B127 1.91"}, "bader_charges_e": {"Ga6": 1.29, "H125": -0.42, "B127": 1.72, "C128": -0.19}, "gap_eV": {"r²SCAN+rVV10": 2.36, "HSE06-D3(BJ)": 3.05}, "dipole_e_Å": 0.91}, {"state": "the path's end", "is": "a minimum", "energy_eV": -0.23, "lengths_Å": {"C128–H125": 1.1, "B127–C128": 3.24, "Ga6–H125": 3.41, "B127–Ga6": 2.17}, "bonded_neighbours_Å": {"Ga6": "N17 2.01, N16 2.03, N20 2.03, B127 2.17", "H125": "C128 1.10", "B127": "C142 1.57, C135 1.57, Ga6 2.17", "C128": "H134 1.09, H125 1.10, H133 1.10, C129 1.52"}, "bader_charges_e": {"Ga6": 1.23, "H125": 0.0, "B127": 1.27, "C128": -0.02}, "gap_eV": {"r²SCAN+rVV10": 2.8, "HSE06-D3(BJ)": 3.61}, "dipole_e_Å": 1.1}, {"state": "the surface after the step", "is": "a minimum", "lengths_Å": {"B127–Ga6": 2.17}, "stiff_vibrations_per_cm": [1413, 1467, 2930, 2994, 3108, 3120], "bonded_neighbours_Å": {"Ga6": "N17 2.01, N16 2.03, N20 2.03, B127 2.17", "B127": "C142 1.57, C135 1.57, Ga6 2.17"}, "bader_charges_e": {"Ga6": 1.22, "B127": 1.28}, "gap_eV": {"r²SCAN+rVV10": 2.68, "HSE06-D3(BJ)": 3.49}, "band_edges_from_the_vacuum_eV": {"r²SCAN+rVV10": {"highest_filled": -6.08, "lowest_empty": -3.4}, "HSE06-D3(BJ)": {"highest_filled": -6.55, "lowest_empty": -3.06}}, "dipole_e_Å": 0.93}, {"state": "the leaving gas", "is": "a molecule of C₂H₆", "lengths_Å": {"C128–H125": 1.09}, "bonded_neighbours_Å": {"H125": "C128 1.09", "C128": "H133 1.09, H125 1.09, H134 1.09, C129 1.52"}, "bader_charges_e": {"H125": -0.02, "C128": 0.06}, "homo_lumo_gap_eV": {"r²SCAN+rVV10": 8.37, "HSE06-D3(BJ)": 8.78}}]}, "structures": {"about": "Positions in Å of the reacting groups and the atoms that hold them, with the vacuum along +z. The slab is periodic in its plane, so two bonded atoms may be printed a cell apart. The minima and saddles are r²SCAN+rVV10's.", "the path's start": "Ga6 3.64 3.18 16.50; N16 4.59 1.61 15.77; N17 1.83 3.18 15.75; N20 4.60 4.75 15.78; H125 3.61 3.20 18.05; B127 3.49 4.76 19.91; C128 3.76 6.03 18.98; C129 3.97 7.23 19.92; H130 4.22 8.14 19.37; H131 3.06 7.43 20.49; H132 4.78 7.03 20.61; H133 4.67 5.88 18.38; H134 2.87 6.22 18.36; C135 4.70 3.92 20.45; C136 4.44 2.45 20.78; H137 5.30 1.98 21.25; H138 3.58 2.32 21.45; H139 4.21 1.88 19.87; H140 5.58 4.00 19.80; H141 4.99 4.44 21.38; C142 2.06 4.59 20.55; C143 2.07 4.75 22.08; H144 1.08 4.60 22.50; H145 2.75 4.04 22.56; H146 2.40 5.75 22.37; H147 1.33 5.28 20.12; H148 1.69 3.58 20.31", "the saddle": "Ga6 3.62 3.17 16.66; N16 4.60 1.62 15.83; N17 1.82 3.17 15.81; N20 4.59 4.73 15.78; H125 3.81 4.30 18.21; B127 3.58 3.38 19.06; C128 3.80 5.26 19.29; C129 4.74 5.52 20.45; H130 4.76 6.59 20.67; H131 4.41 4.99 21.35; H132 5.75 5.20 20.22; H133 4.14 5.91 18.46; H134 2.76 5.55 19.49; C135 4.82 2.56 19.66; C136 4.60 1.05 19.60; H137 5.49 0.48 19.88; H138 3.77 0.74 20.24; H139 4.34 0.72 18.57; H140 5.77 2.82 19.20; H141 4.93 2.83 20.72; C142 2.16 3.04 19.72; C143 2.08 3.39 21.22; H144 1.14 3.04 21.65; H145 2.90 2.93 21.79; H146 2.13 4.47 21.39; H147 1.32 3.51 19.22; H148 1.99 1.97 19.63", "the path's end": "Ga6 3.64 3.16 16.69; N16 4.60 1.62 15.80; N17 1.84 3.18 15.81; N20 4.59 4.74 15.82; H125 4.59 5.88 18.52; B127 3.65 3.13 18.86; C128 3.69 6.37 18.90; C129 3.99 7.09 20.20; H130 3.10 7.57 20.59; H131 4.36 6.38 20.95; H132 4.76 7.85 20.05; H133 3.31 7.13 18.19; H134 2.90 5.62 19.01; C135 4.98 3.05 19.71; C136 5.05 1.65 20.37; H137 5.99 1.52 20.90; H138 4.23 1.49 21.07; H139 5.00 0.85 19.62; H140 5.90 3.22 19.16; H141 4.94 3.80 20.51; C142 2.32 3.02 19.68; C143 2.27 3.64 21.09; H144 1.34 3.36 21.60; H145 3.10 3.32 21.71; H146 2.29 4.73 21.03; H147 1.43 3.30 19.13; H148 2.23 1.92 19.77"}, "notes_on_the_results": {"doubts": ["Another proposed path, which might be lower, came to nothing in DFT. It reacted in another way first."]}, "run_times": ["relaxations with the learned potential PET-MAD and D3(BJ) (126 atoms): 36 s on 8 vCPUs (AMD EPYC).", "search for the step's paths with the learned potential PET-MAD and D3(BJ), 3 runs (148 atoms): 1,737 to 8,171 s each on 16 vCPUs (AMD EPYC, Intel Xeon).", "r²SCAN+rVV10 relaxation in our DFT code, with the learned potential PET-MAD choosing the steps, 18 runs (126 to 148 atoms): 68 to 726 s each on 16 vCPUs (AMD EPYC, Intel Xeon).", "r²SCAN+rVV10 single point in our DFT code, with a search for lower electronic states, 21 runs (126 to 148 atoms): 128 to 541 s each on 16 vCPUs (AMD EPYC, AMD EPYC 9755, Intel Xeon).", "r²SCAN+rVV10 relaxation of a molecule in our DFT code, with the learned potential PET-MAD choosing the steps, 3 runs (8 to 22 atoms): 19 to 84 s each on 8 vCPUs (AMD EPYC, Intel Xeon).", "r²SCAN+rVV10 single point of a molecule in our DFT code, with a search for lower electronic states, 3 runs (8 to 22 atoms): 17 to 31 s each on 8 vCPUs (AMD EPYC, AMD EPYC 9755).", "r²SCAN+rVV10 search for saddles and their ends in our DFT code, with the learned potential PET-MAD choosing the steps, 3 runs (148 atoms): 5,391 to 6,542 s each on 16 vCPUs (AMD EPYC, Intel Xeon).", "search for the lowest product with the learned potential PET-MAD and D3(BJ), 2 runs (148 atoms): 334 to 474 s each on 16 vCPUs (Intel Xeon).", "rev-vdW-DF2 single point in our DFT code, with a search for lower electronic states, 5 runs (126 to 148 atoms): 103 to 256 s each on 16 vCPUs (AMD EPYC, Intel Xeon).", "RPBE single point in our DFT code, with a search for lower electronic states, 5 runs (126 to 148 atoms): 79 to 376 s each on 16 vCPUs (AMD EPYC, Intel Xeon).", "HSE06-D3(BJ) single point in our DFT code, with a search for lower electronic states, 4 runs (126 to 148 atoms): 30 to 34 s each on one H100.", "ωB97M-V single point in our DFT code, with a search for lower electronic states, 4 runs (140 to 148 atoms): 79 to 87 s each on one H100.", "rev-vdW-DF2 single point of a molecule in our DFT code, with a search for lower electronic states, 3 runs (8 to 22 atoms): 21 to 24 s each on 8 vCPUs (AMD EPYC, AMD EPYC 9755, Intel Xeon).", "RPBE single point of a molecule in our DFT code, with a search for lower electronic states, 3 runs (8 to 22 atoms): 14 to 27 s each on 8 vCPUs (AMD EPYC, Intel Xeon).", "HSE06-D3(BJ) single point of a molecule in our DFT code, with a search for lower electronic states, 3 runs (8 to 22 atoms): 14 to 42 s each on 8 vCPUs (AMD EPYC, AMD EPYC 9755).", "ωB97M-V single point of a molecule in our DFT code, with a search for lower electronic states, 3 runs (8 to 22 atoms): 69 to 129 s each on 8 vCPUs (AMD EPYC, AMD EPYC 9755, Intel Xeon).", "ωB97M-V single point in our DFT code, with a search for lower electronic states (126 atoms): 69 s on one H200.", "rev-vdW-DF2 single points on 4 structures in our DFT code, with a search for lower electronic states (148 atoms): 2,404 s on 16 vCPUs (Intel Xeon).", "RPBE single points on 4 structures in our DFT code, with a search for lower electronic states (148 atoms): 428 s on 16 vCPUs (AMD EPYC).", "HSE06-D3(BJ) single points on 4 structures in our DFT code, with a search for lower electronic states (148 atoms): 115 s on one H100.", "ωB97M-V single points on 4 structures in our DFT code, with a search for lower electronic states (148 atoms): 337 s on one H100.", "r²SCAN+rVV10 force constants by finite differences in our DFT code, 9 runs (126 to 148 atoms): 433 to 8,110 s each on 16 vCPUs (AMD EPYC, Intel Xeon).", "r²SCAN+rVV10 force constants by finite differences in our DFT code, 4 runs (8 to 22 atoms): 113 to 631 s each on 8 vCPUs (AMD EPYC, AMD EPYC 9755, Intel Xeon).", "HSE06-D3(BJ) single point in our DFT code, with a search for lower electronic states (140 atoms): 1,321 s on 16 vCPUs (Intel Xeon)."]}